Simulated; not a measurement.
{"formula": "BiAu5S4", "space_group": "P-1", "property": "refractive index and optical absorption", "method": {"name": "r²SCAN by independent particles, moved to HSE06's gap, without excitons, local fields, phonons or spin–orbit coupling", "program": "dft", "known_error": "In our test on PbTe, whose gap spin–orbit coupling nearly closes, this method falsely made it a solar cell of 28% efficiency."}, "notes": ["If p, d or f levels of Bi and Au form a band edge, spin–orbit coupling mixes them, which can brighten a weak or forbidden transition, though not one that parity forbids, and can shrink the spread between polarisations.", "The onsets share the error of HSE06's gap. In our tests on 56 compounds of Tl, Pb or Bi, HSE06 without spin–orbit coupling missed the measured gap by 0.5 eV on average, and was usually too wide.", "Coordinates of k are in the reciprocal axes of the conventional cell.", "The remaining notes are on the crystal's structure and ground state.", "Without spin–orbit coupling, the gap in r²SCAN of a compound of Pb, Bi or Po can be far wider than the real one, as it is in PbTe and Bi₂Te₃.", "With spin–orbit coupling a gap in r²SCAN is usually too narrow, so it needn't be nearer the real one than the gap without."], "caution": "Some of these results are doubtful; see the notes after them.", "structure": {"cell": {"a": 4.277, "b": 7.689, "c": 7.667, "alpha": 109.27, "beta": 96.96, "gamma": 90.89}, "sites": [["Bi", "1a", 0, 0, 0], ["Au", "1c", 0, 0.5, 0], ["Au", "2i", 0.2082, 0.7959, 0.478], ["Au", "2i", 0.4187, 0.4876, 0.7404], ["S", "2i", 0.1388, 0.2259, 0.7845], ["S", "2i", 0.4557, 0.7966, 0.7627]], "relaxed_in": "r²SCAN", "starting_structure": "a calculated one from the Alexandria database"}, "values": {"refractive_index_at_long_wavelengths": 3.39, "electronic_permittivity": 11.5, "refractive_index_at_589_nm": 3.72, "refractive_index_at_589_nm_by_polarisation": {"at 24° from c": 3.53, "at 34° from a": 3.7, "at 34° from b": 4.02}, "birefringence_at_long_wavelengths": 0.333, "birefringence_at_589_nm": 0.492, "abbe_number": null, "onset_of_direct_absorption_at_1_per_μm_eV": 0.93, "onset_above_band_gap_eV": 0.3, "onset_of_direct_absorption_at_10_per_μm_eV": 1.79, "direct_absorption_at_589_nm_per_μm": 17, "efficiency_of_an_ideal_solar_cell_0.5_μm_thick_by_direct_absorption_percent": 16.4}, "ground_state": {"method": "r²SCAN", "program": "dft", "energy_above_hull_meV_per_atom": 98, "magnetic_order": "none"}, "notes_on_the_results": {"notes": ["Spin–orbit coupling takes much of HSE06's gap, so this spectrum, which lacks it, may be far from the real one.", "Every transition is moved up by 0.43 eV, which makes the least direct gap 0.91 eV, as in HSE06. The band gap in HSE06 is 0.63 eV, and without phonons nothing is absorbed between the two.", "The transition across r²SCAN's least direct gap, at a point near k = (−0.04, 0.06, 0.11), is weak: its Kane energy 2|p|²/m is 0.34 eV, as a mean over polarisations. The first transition at that point whose mean Kane energy is 1 eV or more lies 1.15 eV higher.", "Some polarisation reaches 1 per μm at 0.91 eV, and at 1.32 eV all of them do, a spread of 0.41 eV. The first polarisation lies at 18° from a and the last at 46° from b, 87° apart.", "Up to 8 eV, the mean ε₂, smoothed by 0.1 eV, has a peak of 13 at 3.6 eV.", "Light of 589 nm lies above the direct gap, so the index there is the real part of a complex one, which we haven't tested and which can change fast with the wavelength. The mean index doesn't rise from 656 nm to 486, where it is 3.95 and 3.87, so it has no Abbe number.", "Sunlight (AM1.5G) offers 61.2 mA/cm² above the band gap of 0.63 eV, of which a film 500 nm thick on a mirror, with no reflection at its front, absorbs 49.7 by direct transitions. With only the radiative loss of a perfect absorber with that gap, a film's efficiency would be 16.4%.", "Spin–orbit coupling, which is left out, narrows the least direct gap by 0.56 eV, and may move the onsets by as much. A solar cell's efficiency could be far from this one.", "Spin–orbit coupling may invert these bands, which would make this spectrum's edge false.", "The remaining notes are on the crystal's structure and ground state.", "Spin–orbit coupling takes the ground state's density of states at the Fermi level from 0.00 to 0.03 per eV per atom."]}, "run_times": {"this_property": ["HSE06 single point with band energies, 3 runs (10 atoms, 72 k-points): from 51 s (bands at 15 k-points) to 66 s (bands at 3 k-points) on 16 vCPUs (Intel Xeon), summing to 3.0 min.", "r²SCAN single point with independent-particle optics (10 atoms, 144 k-points, 111 bands, k·p interpolation between the k-points): 58 s on 16 vCPUs (Intel Xeon).", "r²SCAN single point with independent-particle optics (10 atoms, 144 k-points, 1 k-point for the optics, 13 empty bands): 16 s on 16 vCPUs (Intel Xeon).", "Together these used 68 vCPU-minutes."]}}